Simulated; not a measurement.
{"formula": "CuGaS2", "space_group": "I-42d", "property": "band gap's change with temperature", "method": {"name": "the non-adiabatic theory of Allen, Heine and Cardona, with r²SCAN's electrons and harmonic phonons from displaced atoms in a supercell, and a learned potential's thermal expansion", "program": "VASP 6.6.1, with our DFT code for the Born charges, the electronic permittivity and the expansion's effect on the gap; UPET 0.3.1 for the learned potentials; phonopy 4.13.0 to test the phonons; and our own scripts for the force constants, the longest polar waves, Fröhlich's estimate and the expansion", "known_error": "In our tests on tetrahedral group IV, III–V and II–VI semiconductors, 12 slopes near 300 K were typically 12% off measurement, mostly too gentle, and 15 zero-point shifts 40% off (most against the values in Miglio et al., arXiv:2011.12765), mostly too large in size, but other crystals may err far more: in LiH the method missed nearly all of the gap's measured fall from 0 to 300 K."}, "notes": ["Each shift, and each change of the cell, is from the static crystal, whose atoms are at rest. A band edge's shift is positive upward in energy. The edges' wave vectors are the ground state's, and a real or warm crystal may order its valleys otherwise. Excitons, spin–orbit coupling and the phonons' anharmonicity are left out.", "The thermal expansion is by the quasi-harmonic approximation to first order, in the learned potential PET-OMAD, on a structure that the potential relaxed and DFT didn't. Its strains are put on the cell that is given, and DFT gives their effect on the gap.", "Such potentials' expansions are typically 10 to 20% off measurement, and sometimes far more, and they often err on which axis expands more.", "The phonons were calculated in one supercell, of 64 atoms and with one wave vector for its electrons, and interpolated to a mesh of 16×16×16, with a correction for longer polar waves.", "The interpolation has the atoms' dipoles but not their quadrupoles, which overstates the piezoelectric coupling to sound, and can steepen the gap's fall by a few hundredths of a meV/K.", "The real gap of some compounds of Cu widens with warming. If this is such a crystal, even the slope's sign may be wrong. After our tests, and with our DFT code, this method gave PbTe +0.03 meV/K in all and −0.08 at a fixed lattice, against a measured +0.3 to +0.5 (quoted in arXiv:1809.02643).", "Fröhlich's binding, αħω, is what the field of the polar phonons alone would give a carrier at its band edge, and is only for comparison. Its mass is the square of the mean of √m over directions and over the edge's bands, a polar phonon's energy from the edge.", "The gap at 300 K is the ground state's gap plus the shift, so it has that gap's error.", "The remaining notes are on the crystal's structure and ground state.", "r²SCAN puts Cu's and Ag's filled d levels too high, so such a compound's gap is typically 0.6 to 1.1 eV too narrow, and can close."], "structure": {"cell": {"a": 5.319, "c": 10.513}, "sites": [["Cu", "4a", 0, 0, 0], ["Ga", "4b", 0, 0, 0.5], ["S", "8d", 0.2501, 0.25, 0.125]], "relaxed_in": "r²SCAN", "starting_structure": "a measured one from the Crystallography Open Database"}, "values": {"slope_at_300_K_meV_per_K": -0.32, "zero_point_shift_meV": -97, "shift_at_300_K_meV": -149, "change_from_0_to_300_K_meV": -52, "band_gap_at_300_K_in_r²SCAN_eV": 1.1, "by_vibrations_at_a_fixed_lattice": {"slope_at_300_K_meV_per_K": -0.18, "zero_point_shift_meV": -61, "shift_at_300_K_meV": -89}, "by_thermal_expansion": {"slope_at_300_K_meV_per_K": -0.14, "zero_point_shift_meV": -36, "shift_at_300_K_meV": -59}, "valence_edge_at_a_fixed_lattice": {"at": "Γ", "slope_at_300_K_meV_per_K": -0.01, "zero_point_shift_meV": 19, "shift_at_300_K_meV": 12}, "conduction_edge_at_a_fixed_lattice": {"at": "Γ", "slope_at_300_K_meV_per_K": -0.19, "zero_point_shift_meV": -42, "shift_at_300_K_meV": -77}, "frohlich_coupling": {"hole": 0.49, "electron": 0.25}, "frohlich_binding_meV": {"hole": 20, "electron": 10}, "frohlich_mass_m_e": {"hole": 0.72, "electron": 0.18}, "mean_electronic_permittivity": 7.4, "mean_static_permittivity": 9.8, "mean_polar_phonon_meV": 41, "mean_phonon_meV": 27, "rms_displacement_along_one_axis_pm": {"S": {"0 K": 4.8, "300 K": 8.6}, "Cu": {"0 K": 5.2, "300 K": 11.6}, "Ga": {"0 K": 4.2, "300 K": 8.8}}, "volume_change_in_a_learned_potential_percent": {"0 K": 0.63, "300 K": 1.05}, "axes_change_at_300_K_in_a_learned_potential_percent": {"a": 0.21, "c": 0.62}}, "measured": ["The measured band gap is 2.53 eV, with an exciton binding energy of 29 meV added, extrapolated to 0 K, by photoluminescence, on a single crystal, taken here to be of the form with space group I-42d (Levcenco et al., Physica B Condensed Matter, 2010).", "A measured gap includes the effects of vibrations and of spin–orbit coupling, which usually narrow it, and an optical one is lower again by the exciton's binding. Where the gap is indirect, a value that isn't said to be direct or indirect may be the lowest direct gap.", "Measured: band gap 2.43 eV.", "Measured: band gap 2.38 eV (chalcopyrite, 298 K).", "Measured: electronic permittivity 6.15 (chalcopyrite).", "Measured: static permittivity 7.6.", "Measured: static permittivity 8.5 (5 K, analysis of the exciton absorption edge)."], "ground_state": {"method": "r²SCAN", "program": "our DFT code", "energy_above_hull_meV_per_atom": 0, "band_gap_eV": 1.25, "magnetic_order": "none"}, "notes_on_the_results": {"notes": ["A second learned potential, PET-MAD, gives its own expansion, likewise of a structure that it relaxed, which moves the gap by −32 meV at 0 K and −56 meV at 300 K, with a slope of −0.138 meV/K.", "Halving that mesh moves the shifts at 0 and 300 K by 7 and 3 meV, and the slope by 0.02 meV/K.", "In VASP's runs for the vibrations, the gap between the wave vectors of the ground state's edges is 1.25 eV before any shift."]}, "run_times": {"this_property": ["Our DFT code, r²SCAN single point, 8 runs (8 atoms): from 6 s to 8 s (both of those: 245 k-points) on 4 vCPUs (AMD EPYC), summing to 53 s.", "Our DFT code, r²SCAN DFPT permittivity and Born charges with their ground state (8 atoms, 147 k-points, 960-point k-mesh for the field's response in a reduced basis): 4.2 min on 16 vCPUs (Intel Xeon).", "The learned potential PET-OMAD, relaxation, and quasi-harmonic phonons in supercells (8-atom unit cell): 2.2 min on 4 vCPUs (AMD EPYC).", "Our DFT code, r²SCAN single point with band energies, 7 runs (8 atoms, 75 k-points, bands at 40 k-points): 7 to 8 s each on 4 vCPUs (AMD EPYC), summing to 54 s.", "The learned potential PET-MAD, relaxation, and quasi-harmonic phonons in supercells (8-atom unit cell): 3.6 min on 4 vCPUs (AMD EPYC)."]}}